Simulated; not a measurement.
{"formula": "Na3Tl2US6", "space_group": "C2/m", "property": "magnetic ground state among collinear orders", "method": {"name": "r²SCAN", "program": "dft", "known_error": "On compounds of Ce, Yb and the actinides in our tests, it told rightly whether a magnet has a net moment or is an antiferromagnet in 29 of 41, and gave moments to 30 of 43 that have no magnetic order. Its competing phases and elements may have used any of our builds. Put on one zero, their energies agreed within 0.13 meV per atom in nine of ten, but about one magnetic run in fifty ended in another state."}, "notes": ["The moments are spins alone, and a site's is that within a sphere whose radius is about 0.4 of its atom's shortest bond.", "The values with spin–orbit coupling rest on a further run, with no atom moved and the spins started along c. All the others leave it out. A small change in an actinide's spin doesn't show that the coupling matters little.", "A partly filled 5f shell has several states in r²SCAN, and a calculation can end in one that is up to 0.1 eV per atom above the lowest, with another gap and another ranking of the magnetic orders.", "The moments on uranium are the spins alone, without the orbital moment, which opposes the spin and is usually as large or larger. The real moments on uranium, and their order, may be quite different, or they may vanish.", "r²SCAN can give a metal moments that are too large, or that the real one lacks, and can choose the wrong order."], "caution": "Some of these results are doubtful; see the notes after them.", "values": {"magnetic_order": "ferromagnetic", "kind_of_order_is_decided_in_this_method": false, "net_moment_μB_per_formula_unit": 0.96, "magnetisation_T": 0.039, "site_moments_μB": {"Tl": 0.06, "U": 0.63}, "with_spin_orbit": {"sizes_of_spin_moments_μB": {"U": 0.44}, "net_spin_moment_μB_per_formula_unit": 0.75}, "without_it_on_the_same_k_points": {"sizes_of_spin_moments_μB": {"U": 0.63}, "net_spin_moment_μB_per_formula_unit": 0.97}, "list_of_orders": [{"order": "spins opposed in all of the U–U pairs at 6.92 Å and none at 7.17 Å", "energy_meV_per_magnetic_atom": -1.6}, {"order": "parallel spins", "energy_meV_per_magnetic_atom": 0}, {"order": "spins opposed in all of the U–U pairs at 6.92 Å and 1/4 at 7.17 Å", "energy_meV_per_magnetic_atom": 14.8}, {"order": "spins opposed in all of the U–U pairs at 6.92 Å and half at 7.17 Å (0.4 μB on U)", "energy_meV_per_magnetic_atom": 25}]}, "structure": {"cell": {"a": 7.204, "b": 12.405, "c": 6.925, "beta": 110.86}, "sites": [["Na", "2a", 0, 0, 0], ["Na", "4g", 0, 0.3251, 0], ["Tl", "4h", 0, 0.166, 0.5], ["U", "2d", 0, 0.5, 0.5], ["S", "4i", 0.2859, 0, 0.7289], ["S", "8j", 0.2258, 0.3519, 0.7367]], "relaxed_in": "r²SCAN", "starting_structure": "a calculated one from the Alexandria database"}, "ground_state": {"method": "r²SCAN", "program": "dft", "energy_above_hull_meV_per_atom": 81}, "notes_on_the_results": {"notes": ["By their coarse meshes of k-points, the list's energies can be several meV off.", "The polarisation is averaged over about 0.1 eV, and is negative since it favours the minority spin.", "The magnetic order is undecided, since the lowest states are too close to rank with confidence. One of them has opposed spins and no net moment, and the values are for another.", "This is the lowest state found from eight collinear starts. The list's distances and energies, per U, are from rougher runs with fewer k-points, on the structure relaxed from parallel spins. With the full k-points, and relaxed only where that promised a gain, the best other state lies 0.2 meV per U higher. The list leaves out further states, from +27 up.", "The majority spin has a gap of 0.44 eV, with the Fermi level within 0.05 eV of its lower edge. r²SCAN puts the filled 5f levels of uranium too high and the empty ones too low, which can close a gap, and then makes its magnetic order and spin polarisation unreliable.", "Spin–orbit coupling takes the ground state's density of states at the Fermi level from 0.20 to 0.34 per eV per atom."]}}